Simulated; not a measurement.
{"formula": "Ni2V2O7", "space_group": "C2/m", "property": "electric field gradients and quadrupole couplings", "method": {"name": "r²SCAN+U (U = 2.4 eV on Ni and 1 eV on V)", "program": "our DFT code", "known_error": "In our tests on 74 crystals, none a known magnet or with a U, 83 quadrupole couplings lay typically 10% from the measured ones, but small ones can be far off, and in four salts with nearly degenerate d orbitals Fe's Mössbauer splittings were mostly 1.6 to 3 times too large."}, "notes": ["The gradients are for atoms at rest. Vzz is the tensor's principal value of largest size. A coupling is the size of eQVzz/h, for the isotope's tabulated quadrupole moment Q (Stone, IAEA, INDC(NDS)-0833, 2021). A site's number counts its element's sites in the structure's order.", "The gradient at Ni is less sure than the known error says. In our repeats of gradients over 0.3 × 10²¹ V/m² that passed our other checks, our DFT code's and VASP's sizes differed by over a quarter at 17 of 48 sites of Ni and 12 of 44 of Ir, against 4% of all others.", "The gradients are those of the magnetic state, whose order, uneven filling of the orbitals or slight distortion can give a site a gradient or an asymmetry that the structure's symmetry forbids. Where it makes a site's atoms differ, the largest is given. An NQR line leaves out the hyperfine field of that order, which would split it.", "The remaining notes are on the crystal's structure and ground state.", "In our tests on oxides of divalent Mn or Ni, the gap in r²SCAN with a U was mostly too narrow, by up to 1.8 eV.", "r²SCAN+U can choose the wrong magnetic order, or give one to a crystal that really has none."], "values": {"sites": {"Ni": {"Vzz_1e21_V_per_m2": 0.95, "asymmetry": 0.02, "isotope": "61Ni", "quadrupole_coupling_size_MHz": 3.73, "highest_NQR_line_MHz": 1.86}, "V": {"Vzz_1e21_V_per_m2": 6.87, "asymmetry": 0.14, "Vzz_axis": "towards a neighbouring O", "isotope": "51V", "quadrupole_coupling_size_MHz": 8.64, "highest_NQR_line_MHz": 1.85}, "O1": {"Vzz_1e21_V_per_m2": 3.51, "asymmetry": 0.16, "isotope": "17O", "quadrupole_coupling_size_MHz": 2.17, "highest_NQR_line_MHz": 0.649}, "O2": {"Vzz_1e21_V_per_m2": 3.04, "asymmetry": 0.27, "isotope": "17O", "quadrupole_coupling_size_MHz": 1.88, "highest_NQR_line_MHz": 0.557}, "O3": {"Vzz_1e21_V_per_m2": -4.09, "asymmetry": 0.53, "isotope": "17O", "quadrupole_coupling_size_MHz": 2.53, "highest_NQR_line_MHz": 0.723}}}, "structure": {"cell": {"a": 6.245, "b": 8.577, "c": 4.94, "beta": 101.1}, "sites": [["Ni", "4g", 0, 0.317, 0], ["V", "4i", 0.249, 0, 0.3936], ["O", "2c", 0, 0, 0.5], ["O", "4i", 0.4181, 0, 0.7247], ["O", "8j", 0.2311, 0.1675, 0.2061]], "relaxed_in": "r²SCAN+U (U = 2.4 eV on Ni and 1 eV on V)", "starting_structure": "a calculated one from the Open Quantum Materials Database"}, "ground_state": {"method": "r²SCAN+U", "program": "our DFT code", "energy_above_hull_meV_per_atom": 51, "magnetic_order": "antiferromagnetic"}, "notes_on_the_results": {"notes": ["By Löwdin's projections, V's d orbitals hold 3.19 electrons, and dxy + dx²−y² − (dxz + dyz)/2 − dz² is +0.22, with z along the axis of Vzz. These counts move charge from anions to cations, so they compare only between sites with like neighbours, and to about 0.03 electron. A positive imbalance makes Vzz more positive, but uneven p orbitals, which aren't counted, often outweigh it.", "The remaining notes are on the crystal's structure and ground state.", "The crystal lies 51 meV per atom above another structure of this formula, a measured one (COD 9007601) in space group P2_1/c."]}, "run_times": {"this_property": ["Our DFT code, r²SCAN+U single point with electric field gradients (22 atoms, 144 k-points, spin-polarised): 35 s on 16 vCPUs (AMD EPYC).", "Our DFT code, r²SCAN+U single point (22 atoms, 144 k-points, spin-polarised): 47 s on 16 vCPUs (AMD EPYC).", "Together these used 22 vCPU-minutes."]}}